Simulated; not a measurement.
{"material": "PdTe on β-Ga₂O₃(001)", "family": "contacts to zinc oxide and gallium oxide", "design": {"semiconductor": "beta-Ga2O3", "face": "(001)", "contact": "PdTe"}, "name": "PdTe on β-Ga₂O₃(001)", "semiconductor": "beta-Ga2O3", "semiconductor_face": "(001)", "contact": "PdTe", "contact_structure": "relaxed from COD 1538227", "contact_space_group": "P6_3/mmc", "spin": "none, so any magnetic order is left out", "terminating_element": null, "segregated_element": null, "method": "Periodic cells of alternating semiconductor and contact, each with two interfaces and its own orientation of the contact, which takes the strain. The learned potential PET-MAD chose each cell's endings and arrangement. The DFT code then relaxed all but the semiconductor's middle in r²SCAN (PAW, 480 eV). A barrier joins r²SCAN's Fermi level to the bulk's HSE06 band edges through the electrostatic potential in that middle. It and the interface energy are means of the cell's two interfaces. The interface energy is against the bulk semiconductor and the strained contact, whose strain energy is the learned potential's, at the chemical potentials given, which are in the middle of any range that is left free, and against the pure element for any added atoms. That with no reservoir has each cell at the potentials that favour it least, of those that the two crystals allow. A relaxation has settled once its forces are under 0.12 eV/Å and the next step promises under 0.03 eV, or once they are under 0.35 eV/Å and two steps have gained under 0.03 eV.", "check_against_measurements": {"summary": "This method failed its comparison with measurements on such contacts. Against published electron barriers of 28 contacts on ZnO and β-Ga₂O₃, it was 0.57 eV off (root mean square), and 0.28 eV too low on average. The difference between two contacts was 0.75 eV off, which is worse than the 0.25 eV of predicting none, as it makes barriers vary with the metal far more than measured ones do. Compounds and interface energies are unchecked. That comparison came before the search was made to favour stoichiometric faces, and a rerun of most of its cases was still worse than predicting none. The calculated gaps of ZnO and β-Ga₂O₃ are only 2.50 and 4.19 eV, against a measured 3.35 (as quoted in Allen's thesis, University of Canterbury, 2008) and 4.88 (as quoted by Mock et al., Physical Review B 96, 245205, 2017), so hole barriers are probably too low. So these values are this method's, and aren't known to be a real contact's.", "properties": {}}, "notes": ["with one cell, the barrier is that of the arrangement found, and another search could give a different one", "every interface is clean and at 0 K; the search lets the outer 3 to 4 Å of each crystal mix, which for a reactive metal can take up most or all of the contact, as that may be only 11 Å thick", "the search is short and can miss the lowest arrangement, and the barriers have no image lowering or band bending", "the k-mesh is shifted to leave out the zone's centre, so states at a band's very edge aren't sampled; a negative barrier means that the Fermi level lies in the band, and its size is rough", "in choosing the cells, any more or less O than a stoichiometric face has was priced at whichever end of the semiconductor's range of chemical potentials favours it least"], "caution": "Some of these results are doubtful; see the notes after them.", "electron_barrier_eV": 1.4, "hole_barrier_eV": 2.78, "hse06_band_gap_eV": 4.19, "interface_energy_J_per_m2": 1.66, "interface_energy_with_no_reservoir_J_per_m2": 1.73, "values_are": "means over the cells", "cells_without_a_result": 0, "barrier_standard_error_eV": 0.27, "barrier_standard_error_is": "from the 0.27 eV by which such a contact's cells usually scatter", "chemical_potentials_against_the_elements_eV": {"Ga": -2.61, "O": -1.74, "Pd": -0.36, "Te": -0.36}, "cells": [{"contact_face": "(10-10)", "contact_strains_percent": [5.9, -2.3], "area_angstrom2": 74.5, "formula": "Ga64O96Pd26Te24", "electron_barrier_eV": 1.4, "hole_barrier_eV": 2.78, "interface_energy_J_per_m2": 1.66, "k_mesh": [4, 2, 1], "largest_force_eV_per_angstrom": 0.095, "relaxation_settled": true, "thickest_mixed_layer_angstrom": 0.0, "contact_atoms": 50, "contact_atoms_over_3.6_angstrom_from_the_semiconductors": 36, "structure_from_the_learned_potential": {"lattice_angstrom": [[-6.077, 0.0, 0.0], [0.0, -12.256, 0.0], [2.796, -0.081, 37.989]], "species": ["Te", "Te", "Te", "Te", "Te", "Pd", "Te", "Pd", "Pd", "Pd", "O", "O", "O", "O", "Ga", "Ga", "Ga", "Ga", "O", "O", "O", "O", "Ga", "Ga", "Ga", "Ga", "O", "O", "O", "O", "O", "O", "O", "O", "Ga", "Ga", "Ga", "Ga", "O", "O", "O", "O", "Ga", "Ga", "Ga", "Ga", "O", "O", "O", "O", "O", "O", "O", "O", "Ga", "Ga", "Ga", "Ga", "O", "O", "O", "O", "Ga", "Ga", "Ga", "Ga", "O", "O", "O", "O", "O", "O", "O", "O", "Ga", "Ga", "Ga", "Ga", "O", "O", "O", "O", "Ga", "Ga", "Ga", "Ga", "O", "O", "O", "O", "O", "O", "O", "O", "Ga", "Ga", "Ga", "Ga", "O", "O", "O", "O", "Ga", "Ga", "Ga", "Ga", "O", "O", "O", "O", "O", "O", "O", "O", "Ga", "Ga", "Ga", "Ga", "O", "O", "O", "O", "Ga", "Ga", "Ga", "Ga", "O", "O", "O", "O", "O", "O", "O", "O", "Ga", "Ga", "Ga", "Ga", "O", "O", "O", "O", "Ga", "Ga", "Ga", "Ga", "O", "O", "O", "O", "O", "O", "O", "O", "Ga", "Ga", "Ga", "Ga", "O", "O", "O", "O", "Ga", "Ga", "Ga", "Ga", "O", "O", "O", "O", "Pd", "Pd", "Pd", "Te", "Pd", "Te", "Te", "Te", "Te", "Te", "Pd", "Pd", "Pd", "Pd", "Pd", "Pd", "Te", "Te", "Te", "Te", "Te", "Te", "Pd", "Pd", "Pd", "Pd", "Pd", "Pd", "Te", "Te", "Te", "Te", "Te", "Te", "Pd", "Pd", "Pd", "Pd", "Pd", "Pd"], "cartesian_positions_angstrom": [[-2.98, -5.423, -14.304], [-2.997, -1.338, -14.2], [-2.655, -9.242, -14.061], [-5.898, -11.438, -13.209], [-6.024, -3.376, -13.196], [-4.931, -8.937, -12.756], [-0.228, -6.821, -12.464], [-4.662, -1.453, -12.02], [-2.653, -7.605, -11.987], [-1.365, -1.508, -11.973], [-1.546, -12.146, -10.654], [-2.99, -6.04, -10.65], [-4.572, -12.128, -10.642], [-6.07, -6.022, -10.646], [-3.021, -2.695, -10.248], [-4.572, -8.897, -10.242], [-1.603, -8.888, -10.097], [-6.062, -2.74, -10.11], [-0.063, -9.856, -9.98], [-4.527, -3.776, -9.977], [-1.52, -3.765, -9.936], [-3.086, -9.92, -9.861], [-3.054, -11.844, -9.538], [-0.028, -11.808, -9.532], [-4.494, -5.693, -9.527], [-1.543, -5.653, -9.473], [-4.566, -7.598, -8.867], [-3.047, -1.474, -8.812], [-1.514, -7.573, -8.791], [-6.08, -1.459, -8.773], [-6.067, -5.502, -8.144], [-4.575, -11.635, -8.105], [-1.521, -11.634, -8.105], [-3.044, -5.509, -8.09], [-6.071, -7.419, -7.43], [-4.566, -1.272, -7.413], [-1.525, -1.279, -7.415], [-3.036, -7.415, -7.401], [-6.076, -9.326, -7.131], [-4.567, -3.197, -7.125], [-1.518, -3.202, -7.119], [-3.032, -9.317, -7.103], [-4.554, -10.312, -6.803], [-0.002, -4.191, -6.799], [-1.515, -10.318, -6.793], [-3.045, -4.165, -6.788], [-4.561, -7.046, -6.273], [-3.042, -0.92, -6.262], [-1.51, -7.034, -6.262], [-0.007, -0.912, -6.253], [-4.557, -10.766, -5.027], [-3.04, -4.647, -5.025], [-1.519, -10.772, -5.023], [0.0, -4.651, -5.029], [-4.557, -7.505, -4.484], [-3.038, -1.377, -4.484], [-1.519, -7.505, -4.484], [0.0, -1.377, -4.484], [-4.557, -2.371, -4.196], [-3.038, -8.498, -4.196], [-1.519, -2.371, -4.196], [0.0, -8.498, -4.196], [-4.557, -4.28, -3.866], [-3.038, -10.408, -3.866], [-1.519, -4.28, -3.866], [0.0, -10.408, -3.866], [-4.557, -6.171, -3.178], [-3.038, -0.043, -3.178], [-1.519, -6.171, -3.178], [0.0, -0.043, -3.178], [-4.557, -10.242, -2.462], [-3.038, -4.115, -2.462], [-1.519, -10.242, -2.462], [0.0, -4.115, -2.462], [-4.557, -12.133, -1.775], [-3.038, -6.005, -1.775], [-1.519, -12.133, -1.775], [0.0, -6.005, -1.775], [-4.557, -1.787, -1.445], [-3.038, -7.915, -1.445], [-1.519, -1.787, -1.445], [0.0, -7.915, -1.445], [-4.557, -8.908, -1.156], [-3.038, -2.78, -1.156], [-1.519, -8.908, -1.156], [0.0, -2.78, -1.156], [-4.557, -5.652, -0.616], [-3.038, -11.78, -0.616], [-1.519, -5.652, -0.616], [0.0, -11.78, -0.616], [-4.557, -9.376, 0.616], [-3.038, -3.248, 0.616], [-1.519, -9.376, 0.616], [0.0, -3.248, 0.616], [-4.557, -6.119, 1.156], [-3.038, -12.247, 1.156], [-1.519, -6.119, 1.156], [0.0, -12.247, 1.156], [-4.557, -0.985, 1.445], [-3.038, -7.113, 1.445], [-1.519, -0.985, 1.445], [0.0, -7.113, 1.445], [-4.557, -2.894, 1.775], [-3.038, -9.022, 1.775], [-1.519, -2.894, 1.775], [0.0, -9.022, 1.775], [-4.557, -4.785, 2.462], [-3.038, -10.913, 2.462], [-1.519, -4.785, 2.462], [0.0, -10.913, 2.462], [-4.557, -8.857, 3.178], [-3.038, -2.729, 3.178], [-1.519, -8.857, 3.178], [0.0, -2.729, 3.178], [-4.557, -10.747, 3.866], [-3.038, -4.619, 3.866], [-1.519, -10.747, 3.866], [0.0, -4.619, 3.866], [-4.557, -0.401, 4.196], [-3.038, -6.529, 4.196], [-1.519, -0.401, 4.196], [0.0, -6.529, 4.196], [-4.557, -7.522, 4.484], [-3.038, -1.394, 4.484], [-1.519, -7.522, 4.484], [0.0, -1.394, 4.484], [-4.558, -4.255, 5.023], [-3.036, -10.379, 5.025], [-1.52, -4.26, 5.028], [-0.0, -10.374, 5.029], [-4.568, -7.991, 6.262], [-3.034, -1.851, 6.262], [-1.516, -7.979, 6.273], [0.006, -1.86, 6.253], [-3.03, -10.863, 6.788], [-4.56, -4.709, 6.794], [0.003, -10.837, 6.798], [-1.521, -4.714, 6.802], [-3.043, -5.71, 7.103], [-4.558, -11.825, 7.116], [-1.509, -11.83, 7.124], [-0.0, -5.701, 7.13], [-3.042, -7.613, 7.399], [-4.553, -1.492, 7.414], [-1.512, -1.499, 7.413], [-0.007, -7.608, 7.429], [-3.033, -9.518, 8.088], [-4.556, -3.392, 8.106], [-1.502, -3.392, 8.106], [-0.01, -9.525, 8.142], [0.001, -1.312, 8.772], [-4.565, -7.454, 8.791], [-3.033, -1.295, 8.812], [-1.512, -7.429, 8.866], [-4.535, -9.374, 9.472], [-1.584, -9.337, 9.526], [-6.052, -3.216, 9.535], [-3.026, -3.18, 9.54], [-2.991, -5.104, 9.864], [-4.555, -11.26, 9.93], [-1.546, -11.252, 9.979], [-6.012, -5.168, 9.981], [-4.472, -6.139, 10.097], [-0.011, -0.032, 10.108], [-1.503, -6.126, 10.229], [-3.055, -0.074, 10.247], [-1.508, -2.893, 10.643], [-0.01, -9.004, 10.644], [-3.087, -8.986, 10.648], [-4.534, -2.876, 10.656], [-4.712, -1.256, 11.969], [-3.423, -7.421, 11.989], [-1.424, -1.315, 12.027], [-5.854, -8.193, 12.456], [-1.143, -6.07, 12.738], [-0.05, -11.643, 13.189], [-0.191, -3.568, 13.227], [-3.416, -5.768, 14.051], [-3.081, -1.413, 14.204], [-3.108, -9.57, 14.307], [-1.666, -3.411, 15.422], [-1.682, -7.52, 15.395], [-1.629, -11.66, 15.49], [-4.633, -3.454, 15.338], [-4.771, -7.674, 15.428], [-4.62, -11.608, 15.485], [-0.011, -1.412, 16.609], [-0.173, -5.547, 16.513], [-0.211, -9.56, 16.63], [-3.136, -3.46, 17.764], [-3.194, -7.555, 17.853], [-3.172, -11.612, 17.855], [-1.617, -5.572, 18.941], [-1.669, -9.513, 19.045], [-1.65, -1.411, 18.996], [-4.674, -5.518, 18.966], [-4.692, -9.562, 19.027], [-4.688, -1.409, 18.998], [-0.123, -3.466, 20.132], [-0.084, -7.527, 20.135], [-0.156, -11.616, 20.234], [-3.08, -5.519, 21.351], [-3.104, -9.532, 21.476], [-3.28, -1.406, 21.384], [-1.598, -7.556, 22.587], [-1.629, -11.669, 22.584], [-1.666, -3.42, 22.495], [-4.595, -7.404, 22.561], [-4.729, -11.619, 22.665], [-4.747, -3.471, 22.504]]}, "structure_relaxed_in_r2scan": {"lattice_angstrom": [[-6.077, 0.0, 0.0], [0.0, -12.256, 0.0], [2.801, -0.226, 37.992]], "species": ["Te", "Te", "Te", "Te", "Te", "Pd", "Te", "Pd", "Pd", "Pd", "O", "O", "O", "O", "Ga", "Ga", "Ga", "Ga", "O", "O", "O", "O", "Ga", "Ga", "Ga", "Ga", "O", "O", "O", "O", "O", "O", "O", "O", "Ga", "Ga", "Ga", "Ga", "O", "O", "O", "O", "Ga", "Ga", "Ga", "Ga", "O", "O", "O", "O", "O", "O", "O", "O", "Ga", "Ga", "Ga", "Ga", "O", "O", "O", "O", "Ga", "Ga", "Ga", "Ga", "O", "O", "O", "O", "O", "O", "O", "O", "Ga", "Ga", "Ga", "Ga", "O", "O", "O", "O", "Ga", "Ga", "Ga", "Ga", "O", "O", "O", "O", "O", "O", "O", "O", "Ga", "Ga", "Ga", "Ga", "O", "O", "O", "O", "Ga", "Ga", "Ga", "Ga", "O", "O", "O", "O", "O", "O", "O", "O", "Ga", "Ga", "Ga", "Ga", "O", "O", "O", "O", "Ga", "Ga", "Ga", "Ga", "O", "O", "O", "O", "O", "O", "O", "O", "Ga", "Ga", "Ga", "Ga", "O", "O", "O", "O", "Ga", "Ga", "Ga", "Ga", "O", "O", "O", "O", "O", "O", "O", "O", "Ga", "Ga", "Ga", "Ga", "O", "O", "O", "O", "Ga", "Ga", "Ga", "Ga", "O", "O", "O", "O", "Pd", "Pd", "Pd", "Te", "Pd", "Te", "Te", "Te", "Te", "Te", "Pd", "Pd", "Pd", "Pd", "Pd", "Pd", "Te", "Te", "Te", "Te", "Te", "Te", "Pd", "Pd", "Pd", "Pd", "Pd", "Pd", "Te", "Te", "Te", "Te", "Te", "Te", "Pd", "Pd", "Pd", "Pd", "Pd", "Pd"], "cartesian_positions_angstrom": [[-3.012, -5.284, -14.279], [-3.004, -1.282, -14.205], [-2.694, -9.144, -14.136], [-5.904, -11.355, -13.253], [-6.07, -3.365, -13.207], [-4.902, -8.906, -12.723], [-0.18, -6.778, -12.479], [-4.678, -1.478, -12.012], [-2.619, -7.575, -12.006], [-1.412, -1.511, -11.974], [-1.54, -12.154, -10.645], [-2.987, -6.063, -10.639], [-4.573, -12.145, -10.631], [-6.065, -6.039, -10.649], [-3.025, -2.7, -10.258], [-4.57, -8.889, -10.228], [-1.595, -8.893, -10.1], [-6.057, -2.748, -10.122], [-0.055, -9.862, -9.965], [-4.523, -3.792, -9.956], [-1.518, -3.772, -9.928], [-3.081, -9.921, -9.88], [-3.054, -11.848, -9.543], [-0.022, -11.814, -9.532], [-4.491, -5.692, -9.518], [-1.54, -5.652, -9.47], [-4.564, -7.594, -8.851], [-3.044, -1.479, -8.807], [-1.508, -7.576, -8.789], [-6.079, -1.469, -8.773], [-6.066, -5.5, -8.144], [-4.574, -11.633, -8.099], [-1.519, -11.634, -8.102], [-3.04, -5.507, -8.086], [-6.07, -7.415, -7.429], [-4.563, -1.268, -7.42], [-1.524, -1.275, -7.421], [-3.033, -7.41, -7.402], [-6.074, -9.319, -7.113], [-4.566, -3.192, -7.11], [-1.518, -3.198, -7.106], [-3.032, -9.313, -7.098], [-4.554, -10.308, -6.803], [-0.001, -4.183, -6.801], [-1.514, -10.313, -6.797], [-3.044, -4.157, -6.789], [-4.559, -7.05, -6.269], [-3.041, -0.926, -6.26], [-1.509, -7.038, -6.259], [-0.006, -0.919, -6.253], [-4.556, -10.756, -5.025], [-3.04, -4.638, -5.023], [-1.519, -10.76, -5.022], [0.001, -4.643, -5.028], [-4.557, -7.505, -4.484], [-3.038, -1.377, -4.484], [-1.519, -7.505, -4.484], [0.0, -1.377, -4.484], [-4.557, -2.371, -4.196], [-3.038, -8.498, -4.196], [-1.519, -2.371, -4.196], [0.0, -8.498, -4.196], [-4.557, -4.28, -3.866], [-3.038, -10.408, -3.866], [-1.519, -4.28, -3.866], [0.0, -10.408, -3.866], [-4.557, -6.171, -3.178], [-3.038, -0.043, -3.178], [-1.519, -6.171, -3.178], [0.0, -0.043, -3.178], [-4.557, -10.242, -2.462], [-3.038, -4.115, -2.462], [-1.519, -10.242, -2.462], [0.0, -4.115, -2.462], [-4.557, -12.133, -1.775], [-3.038, -6.005, -1.775], [-1.519, -12.133, -1.775], [0.0, -6.005, -1.775], [-4.557, -1.787, -1.445], [-3.038, -7.915, -1.445], [-1.519, -1.787, -1.445], [0.0, -7.915, -1.445], [-4.557, -8.908, -1.156], [-3.038, -2.78, -1.156], [-1.519, -8.908, -1.156], [0.0, -2.78, -1.156], [-4.557, -5.652, -0.616], [-3.038, -11.78, -0.616], [-1.519, -5.652, -0.616], [0.0, -11.78, -0.616], [-4.557, -9.376, 0.616], [-3.038, -3.248, 0.616], [-1.519, -9.376, 0.616], [0.0, -3.248, 0.616], [-4.557, -6.119, 1.156], [-3.038, -12.247, 1.156], [-1.519, -6.119, 1.156], [0.0, -12.247, 1.156], [-4.557, -0.985, 1.445], [-3.038, -7.113, 1.445], [-1.519, -0.985, 1.445], [0.0, -7.113, 1.445], [-4.557, -2.894, 1.775], [-3.038, -9.022, 1.775], [-1.519, -2.894, 1.775], [0.0, -9.022, 1.775], [-4.557, -4.785, 2.462], [-3.038, -10.913, 2.462], [-1.519, -4.785, 2.462], [0.0, -10.913, 2.462], [-4.557, -8.857, 3.178], [-3.038, -2.729, 3.178], [-1.519, -8.857, 3.178], [0.0, -2.729, 3.178], [-4.557, -10.747, 3.866], [-3.038, -4.619, 3.866], [-1.519, -10.747, 3.866], [0.0, -4.619, 3.866], [-4.557, -0.401, 4.196], [-3.038, -6.529, 4.196], [-1.519, -0.401, 4.196], [0.0, -6.529, 4.196], [-4.557, -7.522, 4.484], [-3.038, -1.394, 4.484], [-1.519, -7.522, 4.484], [0.0, -1.394, 4.484], [-4.558, -4.264, 5.021], [-3.037, -10.387, 5.022], [-1.52, -4.268, 5.025], [-0.001, -10.382, 5.027], [-4.568, -7.986, 6.26], [-3.036, -1.842, 6.261], [-1.518, -7.974, 6.27], [0.005, -1.848, 6.254], [-3.033, -10.862, 6.79], [-4.563, -4.707, 6.797], [0.0, -10.837, 6.802], [-1.523, -4.712, 6.804], [-3.045, -5.708, 7.098], [-4.56, -11.823, 7.106], [-1.511, -11.828, 7.11], [-0.003, -5.702, 7.114], [-3.044, -7.61, 7.402], [-4.554, -1.489, 7.421], [-1.515, -1.496, 7.419], [-0.007, -7.606, 7.429], [-3.038, -9.513, 8.088], [-4.559, -3.386, 8.102], [-1.504, -3.386, 8.101], [-0.011, -9.519, 8.146], [-0.0, -1.293, 8.774], [-4.57, -7.442, 8.789], [-3.034, -1.283, 8.806], [-1.514, -7.425, 8.85], [-4.538, -9.364, 9.472], [-1.588, -9.325, 9.521], [-6.058, -3.203, 9.533], [-3.027, -3.168, 9.544], [-2.999, -5.094, 9.877], [-4.56, -11.245, 9.93], [-1.555, -11.226, 9.956], [-6.025, -5.154, 9.965], [-4.485, -6.123, 10.099], [-0.021, -0.013, 10.122], [-1.51, -6.127, 10.225], [-3.054, -0.062, 10.256], [-1.507, -2.866, 10.632], [-0.012, -8.976, 10.65], [-3.09, -8.953, 10.643], [-4.54, -2.858, 10.646], [-4.669, -1.247, 11.979], [-3.456, -7.429, 12.006], [-1.41, -1.276, 12.016], [-5.894, -8.226, 12.475], [-1.17, -6.096, 12.719], [-0.014, -11.634, 13.204], [-0.189, -3.626, 13.257], [-3.383, -5.808, 14.107], [-3.082, -1.401, 14.213], [-3.064, -9.653, 14.279], [-1.645, -3.367, 15.438], [-1.662, -7.625, 15.437], [-1.582, -11.656, 15.509], [-4.578, -3.471, 15.276], [-4.716, -7.751, 15.473], [-4.582, -11.617, 15.511], [0.015, -1.435, 16.608], [-0.163, -5.61, 16.468], [-0.156, -9.604, 16.713], [-3.154, -3.486, 17.749], [-3.168, -7.61, 17.87], [-3.129, -11.617, 17.897], [-1.63, -5.591, 18.86], [-1.652, -9.524, 19.126], [-1.641, -1.43, 18.996], [-4.71, -5.575, 18.824], [-4.652, -9.54, 19.162], [-4.677, -1.432, 18.997], [-0.154, -3.503, 20.094], [-0.116, -7.507, 20.118], [-0.128, -11.638, 20.241], [-3.129, -5.535, 21.277], [-3.115, -9.532, 21.513], [-3.295, -1.45, 21.391], [-1.62, -7.522, 22.551], [-1.634, -11.781, 22.562], [-1.699, -3.496, 22.49], [-4.639, -7.4, 22.51], [-4.78, -11.686, 22.712], [-4.778, -3.533, 22.483]]}}], "notes_on_the_results": {"notes": ["the search could add or remove atoms at the chemical potentials given, as if from a reservoir, and the interface energy includes what that gained; had the two crystals been their only source, with pure elements left over, the same cells would give 1.73 J/m², or less if those elements reacted in turn", "the valence edge is the highest level on the k-mesh, without spin–orbit coupling, so the gap and the hole barrier may be a little over this method's converged values"]}, "run_times": ["structure search with the learned potential PET-MAD (210 atoms): 1,414 s on 16 vCPUs (AMD EPYC).", "r²SCAN relaxation (210 atoms): 319 s on 16 vCPUs (AMD EPYC).", "r²SCAN single point (210 atoms): 1,107 s on 16 vCPUs (Intel Xeon)."]}